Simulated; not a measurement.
{"formula": "Mn2(SO4)3", "space_group": "P2_1/c", "property": "relaxed structure and formation energy", "method": {"name": "r²SCAN+U (U = 1.7 eV on Mn)", "program": "dft", "known_error": "On oxides and halides with a U in our tests, it missed measured formation enthalpies by 0.03 eV per atom and volumes by 1% on average. Its competing phases and elements may have used any of our builds. Put on one zero, their energies agreed within 0.13 meV per atom in nine of ten, but about one magnetic run in fifty ended in another state."}, "notes": ["A learned potential took the relaxation's first steps, and DFT finished it. No distortion of lower symmetry was looked for, except any that an order of spins or orbitals brings, so the crystal may be unstable against one.", "The hull is built from a list of measured and predicted phases of these elements, in the same method. Most of those were relaxed by a learned potential and then loosely by DFT, which in a few left the potential's cell as it was.", "The energies of the metals with a U, and of O₂, F₂ and Cl₂, each have a shift that is fitted to measured formation enthalpies.", "A label such as Mn1 counts that element's sites, in the structure's order.", "The formation energy is relative to Mn's fitted energy, orthorhombic S₈ and O₂'s fitted energy.", "The relaxed crystal is itself among the listed phases, one from the Materials Project.", "In our tests on oxides, the gap in r²SCAN with a U missed measured ones by 0.5 eV on average, and was about as often too wide as too narrow.", "r²SCAN+U can choose the wrong magnetic order, or give one to a crystal that really has none."], "caution": "Some of these results are doubtful; see the notes after them.", "values": {"formation_energy_eV_per_atom": -1.668, "energy_above_hull_meV_per_atom": 0, "band_gap_eV": 1.23, "gap_is_direct": false, "least_direct_gap_eV": 1.27, "density_g_per_cm3": 3.22, "volume_Å3_per_atom": 12.09, "magnetic_order": "ferromagnetic", "kind_of_order_is_decided_in_this_method": false, "net_moment_μB_per_formula_unit": 8.0, "dimensions_of_bonding": 3, "is_polar": false, "nearest_neighbours_Å": {"S–O": 1.45, "Mn–O": 1.89}, "neighbours": {"Mn1": "6 O at 1.89 to 2.28 Å [MnO₆ octahedron, uneven bonds, angles 85 to 98°]", "Mn2": "6 O at 1.91 to 2.17 Å [MnO₆ octahedron, uneven bonds, angles 86 to 95°]", "S1, S2 and S3": "4 O at 1.45 to 1.50 Å", "O1, O2, O4, O5, O6, O7, O8, O11 and O12": "1 S at 1.45 to 1.50 Å and 1 Mn at 1.89 to 2.10 Å (S–O–Mn 131 to 157°)", "O3, O9 and O10": "1 S at 1.45 to 1.46 Å and 1 Mn at 2.17 to 2.28 Å (S–O–Mn 134 to 137°)"}, "lowest_mixture_of_other_formulas": [{"formula": "MnS2O7", "space_group": "C2", "share_of_atoms": 0.588, "formation_energy_eV_per_atom": -1.643, "structure_is_from": "our own calculations"}, {"formula": "MnSO4", "space_group": "Cmcm", "share_of_atoms": 0.353, "formation_energy_eV_per_atom": -1.848, "structure_is_from": "the Materials Project"}, {"formula": "O2", "share_of_atoms": 0.059}], "energy_above_that_mixture_meV_per_atom": -50}, "measured": ["Measured on Mn2(SO4)3 (phase not stated): density 3.24 g/cm³ (specific gravity).", "Measured on Mn2(SO4)3 (hexagonal, R-3): density 3.24 g/cm³.", "Measured on Mn2(SO4)3 (phase not stated): density 3.24 g/cm³ (288 K).", "Measured on Mn2(SO4)3 (phase not stated): formation enthalpy -635 kcal/mol (298 K)."], "structure": {"cell": {"a": 8.485, "b": 8.523, "c": 14.023, "beta": 125.84}, "sites": [["Mn", "4e", 0.1282, 0.0297, 0.3834], ["Mn", "4e", 0.3682, 0.0324, 0.117], ["S", "4e", 0.0608, 0.7439, 0.5084], ["S", "4e", 0.2357, 0.1247, 0.8473], ["S", "4e", 0.4815, 0.6225, 0.8598], ["O", "4e", 0.0281, 0.6412, 0.9179], ["O", "4e", 0.0518, 0.0323, 0.784], ["O", "4e", 0.0731, 0.6798, 0.1054], ["O", "4e", 0.098, 0.1325, 0.0548], ["O", "4e", 0.1921, 0.2042, 0.3252], ["O", "4e", 0.2513, 0.6673, 0.5527], ["O", "4e", 0.3129, 0.0766, 0.5495], ["O", "4e", 0.3408, 0.0946, 0.9742], ["O", "4e", 0.3552, 0.0828, 0.8085], ["O", "4e", 0.3667, 0.6252, 0.906], ["O", "4e", 0.3951, 0.5078, 0.7624], ["O", "4e", 0.4847, 0.723, 0.3112]], "relaxed_in": "r²SCAN+U (U = 1.7 eV on Mn)", "before_relaxation": {"source": "a calculated one from the Materials Project", "space_group": "P2_1/c", "cell": {"a": 8.446, "b": 8.49, "c": 13.96, "beta": 125.8}, "sites": [["Mn", "4e", 0.1276, 0.0294, 0.383], ["Mn", "4e", 0.3686, 0.0326, 0.1172], ["S", "4e", 0.0599, 0.7438, 0.5083], ["S", "4e", 0.2369, 0.1247, 0.8477], ["S", "4e", 0.4805, 0.6222, 0.8597], ["O", "4e", 0.0277, 0.6412, 0.9181], ["O", "4e", 0.0532, 0.0317, 0.7843], ["O", "4e", 0.0726, 0.6799, 0.1056], ["O", "4e", 0.0993, 0.1327, 0.0547], ["O", "4e", 0.1926, 0.2043, 0.3256], ["O", "4e", 0.2503, 0.6666, 0.5526], ["O", "4e", 0.3142, 0.0758, 0.5491], ["O", "4e", 0.3416, 0.0944, 0.9746], ["O", "4e", 0.3572, 0.0834, 0.8092], ["O", "4e", 0.3643, 0.6253, 0.905], ["O", "4e", 0.3949, 0.5076, 0.7622], ["O", "4e", 0.4846, 0.7232, 0.3112]]}}, "notes_on_the_results": {"notes": ["Through its 6 O, each Mn shares corners with 6 S. Through its 4 O, each S shares corners with 4 Mn.", "Another structure of this formula, one from the Materials Project in space group R-3, lies 14 meV per atom above the crystal.", "The magnetic order is undecided, since the lowest states are too close to rank with confidence.", "The gap depends on the order: in r²SCAN+U and on the same k-points, another state, with opposed spins and no net moment, has a gap that is 0.20 eV wider.", "Occupations of the d shells' natural orbitals, out of 1 for each spin, with U = 1.7 eV on Mn: Mn1, majority 1.00, 0.99 × 2, 0.98, 0.44 and minority 0.21, 0.12, 0.08, 0.06, 0.05; Mn2, majority 0.99 × 3, 0.98, 0.42 and minority 0.21, 0.13, 0.08, 0.06, 0.05.", "The electrons with a U may settle in several states, and this is the lowest that a search found in this cell.", "The band gap is indirect, from Γ to the zone-boundary point k = (0.5, 0, 0). Both edges of the gap belong to the majority spin. The least direct gap within one spin lies at a point near k = (0.01, 0, −0.16). Here k is in the reciprocal axes of the conventional cell."]}, "run_times": {"relaxation_and_ground_state": ["The learned potential PET-OMat, first guess at the structure, which DFT may not use (68 atoms): 23 s on 4 vCPUs (AMD EPYC).", "r²SCAN+U single point, 67 runs (spin-polarised): from 8 s (68 atoms, 8 k-points, light settings) to 3.5 min (68 atoms, 64 k-points) on 16 vCPUs, summing to 41 min.", "r²SCAN+U search for the lowest filling of the orbitals, 2 runs (68 atoms, 4 k-points, spin-polarised, light settings): 29 to 37 s each on 16 vCPUs (AMD EPYC).", "r²SCAN+U relaxation (68 atoms, 12 k-points, spin-polarised, 8 steps): 33 s on 16 vCPUs (AMD EPYC).", "r²SCAN+U single point with band energies, 3 runs (68 atoms, 64 k-points, spin-polarised): from 77 s (bands at 10 k-points) to 2.8 min (bands at 58 k-points) on 16 vCPUs (AMD EPYC), summing to 5.8 min.", "Together these used 13 vCPU-hours."]}}